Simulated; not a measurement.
{"title": "La dissolved in hexagonal VN", "series": ["Guests in hexagonal VN, on the V site", "La in conducting nitrides, on a metal's site"], "method": "Plane-wave PAW DFT in our DFT code, in a neutral periodic cell of the ideal crystal, of fixed size, at 0 K, with no zero-point energy or spin–orbit coupling. The learned potential PET-OMat-S 1.0 proposed starting structures, and gives none of the values. r²SCAN relaxed them with quicker settings: a 2×2×2 k-mesh, a smearing of 0.2 eV, coarser grids, larger cores for a host's late metals, and plane waves that fade out around 390 eV. r²SCAN's energies are single points at those structures, on a 6×6×6 mesh (interpolated from a coarser one) with that cutoff at 510 eV and a search for lower electronic and magnetic states, and are extrapolated from a smearing of 0.1 eV to none. PBEsol, RPBE and optB86b-vdW gave single points on the coarse mesh, with spin only where r²SCAN has moments and with those structures stretched to each one's own lattice, and take r²SCAN's correction for the mesh.", "definitions": "A solution energy is that of putting one guest atom in the crystal, and is positive where that costs energy. The guest comes from double hexagonal close-packed La. A removed host atom goes to a reservoir at either of two limits. Each is where the host meets that pure element (body-centred cubic V; N₂ gas) or, if that comes first, where the other element's vacancies cost nothing. Each method has its own limits, which are named as in r²SCAN. These are outer bounds, which ignore antisites, the host's other compounds and any that the guest would form. A relaxation volume is by how much the defect would swell the crystal at a fixed shape (which the bulk modulus also assumes), from the cell's pressure. The strain energy is roughly what that swelling would take off the solution energy, and hasn't been taken off. A route's highest saddle includes the making of any vacancy, and so is its activation energy in equilibrium, along its easiest direction. Routes and sites that aren't listed aren't compared, and may be lower.", "known_errors": "These solution energies haven't been checked against measurements. In compounds, activation energies were on average 51% off the measured ones, and 9 of 10 were too high. That misses our mark for the values. In tests, a final mesh 1.6 times as dense moved 9 solution energies by 0.03 eV on average (0.9% of their size, and 0.06 eV at most). Cells of twice the size moved 15 solution energies by 0.05 eV on average (1.4% of their size, and 0.19 eV at most). VASP in our DFT code's place moved 9 solution energies by 0.01 eV on average (0.3% of their size, and 0.03 eV at most).", "doubts": ["Some of these results are doubtful; see the notes after them."], "host": {"name": "hexagonal VN", "structure": "WC type", "space_group": "P-6m2 (187)", "r²SCAN lattice constants, Å": [2.728, 2.728, 2.633], "r²SCAN bulk modulus, GPa": 359, "supercell": "128 sites, at least 10.53 Å from their images", "formation energy, eV per atom": {"r²SCAN": -1.35, "PBEsol": -1.38, "RPBE": -0.97, "optB86b-vdW": -1.37}, "r²SCAN mean Bader charges, e": {"V": 1.49, "N": -1.49}, "r²SCAN chemical potentials, in eV from the pure elements'": {"V-rich": {"V": 0.0, "N": -2.71}, "N-rich": {"V": -2.71, "N": 0.0}}}, "sites": {"on the V site": {"solution energy, eV": {"against pure V": {"r²SCAN": 7.62, "PBEsol": 7.45, "RPBE": 6.89, "optB86b-vdW": 7.19}, "V-rich": {"r²SCAN": 7.62, "PBEsol": 7.45, "RPBE": 6.89, "optB86b-vdW": 7.19}, "N-rich": {"r²SCAN": 4.91, "PBEsol": 4.7, "RPBE": 4.94, "optB86b-vdW": 4.46}}, "agreement": "r²SCAN, PBEsol, RPBE and optB86b-vdW put its value against pure V from 6.89 to 7.62 eV, a spread of 10% of r²SCAN's value.", "in r²SCAN": {"guest's nearest atoms' distances, Å": {"N": [2.27, 2.27, 2.27, 2.27, 2.27, 2.27], "V": [2.72, 2.72, 2.82, 2.82, 2.82, 2.82, 2.82, 2.82]}, "guest's Bader charge, e": 1.41, "guest's Bader volume, Å³": 14.3, "guest's moment, μB": 0.07, "relaxation volume, Å³": 17.4, "those distances in the perfect crystal, Å": {"N": [2.05, 2.05, 2.05, 2.05, 2.05, 2.05], "V": [2.63, 2.63]}, "guest's distance from the site, Å": 0.0, "largest move of a host atom, Å": 0.21, "strain energy of the fixed cell, eV": 0.31, "atoms around the guest (x y z from it, Å)": "N 1.50 -0.87 -1.46; N 1.50 -0.87 1.46; N 0.00 1.74 -1.46; N -1.50 -0.87 1.46; N -1.50 -0.87 -1.46; N 0.00 1.74 1.46; V 0.00 0.00 -2.72; V 0.00 0.00 2.72; V -2.82 -0.02 0.00; V -1.40 2.45 0.00; V -1.43 -2.44 0.00; V 1.43 -2.44 0.00; V 1.40 2.45 0.00; V 2.82 -0.02 0.00; N -2.74 1.58 -1.31; N -2.74 1.58 1.31; N 0.00 -3.16 -1.31; N 0.00 -3.16 1.31; N 2.74 1.58 -1.31; N 2.74 1.58 1.31"}}}, "compared": {"V-rich": {"each route's highest saddle over the guest on its lowest site, eV": {"by V vacancies": {"r²SCAN": 5.72, "PBEsol": 6.18, "RPBE": 5.2, "optB86b-vdW": 5.96}}}, "N-rich": {"each route's highest saddle over the guest on its lowest site, or in a pair with a vacancy where that lies lower, eV": {"by V vacancies": {"r²SCAN": 3.44, "PBEsol": 3.76, "RPBE": 3.38, "optB86b-vdW": 3.55}}, "such a pair's depth under the lowest site, with its vacancy paid for and with no clusters, eV": {"on V sites": {"r²SCAN": 0.43, "PBEsol": 0.34, "RPBE": 0.13, "optB86b-vdW": 0.33}}}}, "notes_on_the_results": {"doubts": ["The route by V vacancies has doubts, which its own record lists."]}, "run_times": ["r²SCAN relaxation of the perfect supercell, in our DFT code (128 atoms): 50 s on 16 vCPUs (AMD EPYC).", "r²SCAN single points at the full cutoff, on the fine mesh with a search for lower electronic states, and on the coarse mesh, in our DFT code (128 atoms): 379 s on 32 vCPUs (AMD EPYC).", "single points in PBEsol, RPBE, optB86b-vdW, in our DFT code (128 atoms): 97 s on 8 vCPUs (AMD EPYC).", "relaxations of a reference crystal or molecule in each functional, in our DFT code, 8 runs (1 to 4 atoms): 8 to 32 s each on 8 vCPUs (AMD EPYC).", "a search for single sites' forms with the learned potential PET-OMat-S 1.0, which only proposes structures (128 atoms): 104 s on 4 vCPUs (AMD EPYC).", "r²SCAN relaxations of one site, in our DFT code (128 atoms): 81 s on 8 vCPUs (AMD EPYC 9755).", "r²SCAN single points at the full cutoff, on the fine mesh with a search for lower electronic states, and on the coarse mesh, in our DFT code (128 atoms): 84 s on one H100.", "single points in PBEsol, RPBE, optB86b-vdW, in our DFT code (128 atoms): 31 s on one H100."]}